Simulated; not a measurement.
{"formula": "MnNi3", "space_group": "R-3m", "property": "plasma frequency and Fermi velocity", "method": {"name": "r²SCAN", "program": "The DFT code and BoltzTraP2 26.3.1", "known_error": "In our tests on 28 metals, its plasma frequencies missed the measured ones by 13% in the median and were mostly too high, most of all in the magnets Fe and FeSn, at 1.7 and 2.6 times the measured."}, "notes": ["BoltzTraP2 interpolated the bands from 3598 irreducible k-points. The sums over the Fermi surface are at 300 K, without spin–orbit coupling. The plasma frequency is Drude's, unscreened. All electrons are taken to have one mean free path λ, which isn't calculated. Correlations that make electrons heavier are left out.", "These are the figures of the magnetic order that is given, and can change much with that order.", "The remaining notes are on the crystal's structure and ground state.", "r²SCAN can give a metal moments that are too large, or that the real one lacks, and can choose the wrong order."], "structure": {"cell": {"a": 5.021, "c": 18.431}, "sites": [["Mn", "3a", 0, 0, 0], ["Mn", "6c", 0, 0, 0.2205], ["Ni", "9e", 0.5, 0, 0], ["Ni", "18h", 0.1624, 0.8376, 0.5561]], "relaxed_in": "r²SCAN", "starting_structure": "a calculated one from the Alexandria database"}, "values": {"plasma_frequency_eV": 4.79, "rms_fermi_velocity_1e5_m_per_s": 3.88, "resistivity_times_mean_free_path_1e-16_ohm_m2": 11.1, "lowest_plasma_frequency_eV": 4.09, "highest_plasma_frequency_eV": 5.1, "resistivity_times_mean_free_path_along_best_axis_1e-16_ohm_m2": 10.2, "resistivity_times_mean_free_path_along_worst_axis_1e-16_ohm_m2": 13.4, "spin_polarisation_of_current_percent": 56}, "ground_state": {"method": "r²SCAN", "program": "dft", "energy_above_hull_meV_per_atom": 24, "magnetic_order": "ferromagnetic"}, "notes_on_the_results": {"notes": ["The plasma frequency is 5.10 eV in the ab plane and 4.09 along c, with a root mean square of 4.79.", "The resistivity times λ is 10.2 × 10⁻¹⁶ Ω m² in the ab plane and 13.4 along c, with a harmonic mean of 11.1.", "The mean plasma frequency is 4.23 eV for the majority spin and 2.24 eV for the minority spin, which add in squares. In these sums the two spins have 0.14 and 0.51 states per eV and atom, with root-mean-square velocities of 7.48 and 2.04 × 10⁵ m/s. With one relaxation time, the current's spin polarisation is 56%, in favour of the majority spin.", "The remaining notes are on the crystal's structure and ground state.", "The crystal lies 24 meV per atom above another structure of this formula, a measured one (COD 1523338) in space group Pm-3m."]}, "run_times": {"this_property": ["r²SCAN single point with band energies, 25 runs (12 atoms, 700 k-points, spin-polarised): from 16 s (bands at 72 k-points) to 50 s (bands at 320 k-points) on 16 vCPUs (AMD EPYC), summing to 13 min.", "BoltzTraP2, band interpolation and Boltzmann transport, 4 runs (12 atoms): from 17 s (17 bands, 72 irreducible k-points) to 36 s (18 bands, 1,456 irreducible k-points) on 4 vCPUs (AMD EPYC), summing to 1.8 min.", "BoltzTraP2, band interpolation and Boltzmann transport (12 atoms, 18 bands, 3,598 irreducible k-points): 68 s on 32 vCPUs (Intel Xeon).", "Together these used 4.3 vCPU-hours."]}}